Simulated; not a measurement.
{"formula": "Rb3PuNb2O8", "space_group": "P-3m1", "property": "effective masses", "method": {"name": "r²SCAN without spin–orbit coupling or phonons, as the bare bands' conductivity masses, averaged over each edge's carriers at 300 K", "program": "The DFT code and BoltzTraP2 26.3.1"}, "notes": ["A carrier's mass is the harmonic mean over directions.", "The distance to the next band is the least at one k-point, among the states within 0.1 eV of the edge.", "A density-of-states mass is that of one band with both spins which would hold as many carriers.", "The moments are held in their order, which a real crystal may have lost at 300 K. Another order, even of nearly the same energy, can halve or double a heavy mass.", "Values are capped at 50 mₑ. A heavier mass is only rough, and the interpolation's noise can make it far too light.", "In reality an actinide's 5f bands are much changed by spin–orbit coupling and by correlation, which are left out, so the figures for any edge that is made of them are only a rough guide.", "The remaining notes are on the crystal's structure and ground state.", "A partly filled 5f shell has several states in r²SCAN, and a calculation can end in one that is up to 0.1 eV per atom above the lowest, with another gap and another ranking of the magnetic orders.", "r²SCAN puts the filled 5f levels of plutonium too high and the empty ones too low, so the real gap may be much wider than r²SCAN's, as it was by 1.5 to 2 eV in our tests of three dioxides.", "The ground state's two gaps alone don't show whether spin–orbit coupling has inverted the bands.", "With spin–orbit coupling a gap in r²SCAN is usually too narrow, unless the bands are inverted, so it needn't be nearer the real one than the gap without.", "r²SCAN can choose the wrong magnetic order, or give one to a crystal that really has none."], "caution": "Some of these results are doubtful; see the notes after them.", "structure": {"cell": {"a": 6.231, "c": 7.99}, "sites": [["Rb", "1a", 0, 0, 0], ["Rb", "2d", "1/3", "2/3", 0.3228], ["Pu", "1b", 0, 0, 0.5], ["Nb", "2d", "1/3", "2/3", 0.7673], ["O", "2d", "1/3", "2/3", 0.9911], ["O", "6i", 0.1713, 0.8287, 0.6819]], "relaxed_in": "r²SCAN", "starting_structure": "a calculated one from the Alexandria database"}, "values": {"electron_mass_mₑ": 5.0, "electron_masses_by_direction_mₑ": {"in the ab plane": 3.4, "along c": "over 50"}, "electron_density_of_states_mass_mₑ": 5.4, "effective_density_of_conduction_states_at_300_K_per_cm3": 3.1e+20, "conduction_bottom_at": "Γ", "distance_to_the_next_conduction_band_of_its_spin_eV": 0.0, "distance_to_the_conduction_bottom_of_the_other_spin_eV": 0.87, "hole_mass_mₑ": "over 50", "hole_masses_by_direction_mₑ": {"in the ab plane": "over 50", "along c": "over 50"}, "hole_density_of_states_mass_mₑ": 23, "effective_density_of_valence_states_at_300_K_per_cm3": 2.8e+21, "valence_top_at": "H", "distance_to_the_next_valence_band_of_its_spin_eV": 0.14, "distance_to_the_valence_top_of_the_other_spin_eV": "over 3"}, "ground_state": {"method": "r²SCAN", "program": "dft", "energy_above_hull_meV_per_atom": 9, "magnetic_order": "ferromagnetic", "kind_of_order_is_decided_in_this_method": false}, "notes_on_the_results": {"notes": ["Spin–orbit coupling, which is left out, takes much of r²SCAN's gap, so the real masses may be far from these, and even several times lighter.", "Electrons, whose edge lies at Γ: 3.39 mₑ in the ab plane and 83 along c, with a harmonic mean of 4.99. Their density-of-states mass, that of one band with both spins which would hold as many carriers as all their valleys do, is 5.39 mₑ. Two bands of one spin meet at the edge, to within 5 meV. The other spin's edge lies about 0.87 eV higher.", "Holes, whose edge lies at H: 490 mₑ in the ab plane and 2800 along c, with a harmonic mean of 670. Their density-of-states mass, that of one band with both spins which would hold as many carriers as all their valleys do, is 23.2 mₑ. At the edge's own wavevector, the next band of its spin lies 0.27 eV lower. Among the states within 0.1 eV of the edge, that vertical distance falls to about 0.14 eV. The other spin's edge lies about 3.44 eV lower.", "The gap of these bands, 0.83 eV, is well under HSE06's, 3.12, so their edges may be other states than the real ones, or have other shapes.", "The remaining notes are on the crystal's structure and ground state.", "The ground state's moments on plutonium are the spins alone, without the orbital moments that spin–orbit coupling brings. The real moments on plutonium, and their order, may be quite different, or they may vanish.", "The magnetic order is undecided, since the lowest states are too close to rank with confidence."], "on_the_method": {"known_error": "We have no test on magnets or on bands as narrow as its electrons' and holes', whose masses depend strongly on the functional, and whose real carriers often hop as small polarons."}}, "run_times": {"this_property": ["r²SCAN single point with band energies, 4 runs (14 atoms, 144 k-points, spin-polarised): from 13 s (bands at 31 k-points) to 77 s (bands at 320 k-points) on 16 vCPUs, summing to 3.3 min.", "BoltzTraP2, band interpolation and Boltzmann transport (14 atoms, 4 bands, 63 irreducible k-points): 4 s on 4 vCPUs (Intel Xeon).", "Together these used 53 vCPU-minutes."]}}